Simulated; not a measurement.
{"formula": "BaCaMgAsP", "space_group": "Cmc2_1", "property": "point defect", "of": {"defect": "La on Ca's site"}, "method": {"name": "r²SCAN+rVV10 supercell at one k-point, searched from several starting structures in PBEsol, corrected for its size, and set against HSE06's band edges", "program": "VASP 6.6.1, with our DFT code for the band edges and the permittivity, and pydefect 0.10.1 for the correction"}, "notes": ["Charges from +1 to −1 were calculated, in a supercell of 50 atoms whose images lie 11.3 Å apart. There, at one mean-value k-point, away from Γ, VASP relaxed ten defect structures with PBEsol, and then, with r²SCAN+rVV10, the best at each charge that the defect held. A relaxation stops, often at its first step in the second functional, once it is predicted to gain under 4 meV more in the first or 8 meV in the second, and that gain is counted. One that runs out of steps may have up to 50 meV left. The size correction (after Kumagai and Oba) uses a static permittivity of 14.7 to 17.4 by axis.", "Only the nearest neighbours are listed, so longer bonds may be left out."], "caution": "Some of these results are doubtful; see the notes after them.", "values": {"host_band_gap_eV": 1.31, "stable_charges": [1, 0], "further_charges_may_be_stable": true, "transition_levels": [{"charges": "+1/0", "above_valence_band_eV": 1.29, "below_conduction_band_eV": 0.02, "kind": "shallow donor"}], "formation_energy_with_fermi_level_at_valence_band_top_eV": {"+1": -0.68, "0": 0.61}, "formation_energy_with_fermi_level_in_mid_gap_eV": -0.02, "growth_for_these_energies": {"favours_the_defect": "most", "chemical_potentials_from_elements_at_0_K_eV": {"La": -1.08, "Ca": -0.74}, "in_equilibrium_with": ["solid BaCaMgAs₂ from OQMD", "solid BaCaMgP₂ from OQMD", "solid Ba₂Mg₁₇ from the Materials Project", "solid LaP from the Materials Project", "solid Ba₂MgAs₂ (structure by analogy)", "solid BaMg₂P₂ from the Materials Project"]}}, "structure": {"cell": {"a": 4.394, "b": 17.381, "c": 7.118}, "sites": [["Ba", "4a", 0, 0.2018, 0], ["Ca", "4a", 0, 0.0287, 0.309], ["Mg", "4a", 0, 0.4066, 0.1412], ["As", "4a", 0, 0.4443, 0.5171], ["P", "4a", 0, 0.1613, 0.5511]], "relaxed_in": "r²SCAN+rVV10", "starting_structure": "a calculated one from the Open Quantum Materials Database"}, "ground_state": {"method": "r²SCAN+rVV10", "program": "our DFT code", "energy_above_hull_meV_per_atom": 4, "magnetic_order": "none"}, "notes_on_the_results": {"notes": ["Aligned by the mean electrostatic potential, HSE06's valence-band top lies 0.21 eV below r²SCAN+rVV10's, and its conduction-band bottom 0.11 eV above r²SCAN+rVV10's, whose gap is 1.00 eV with the supercell's settings. Unless it is said below, a deep level stays put while those edges move, so its depth changes by that edge's shift.", "The level (+1/0) is shallow: no deeper state of its electron was found by a search that began in PBEsol, and a hydrogen-like model with a calculated band mass of 0.36 free-electron masses binds it by roughly 0.019 eV.", "At a charge of +1, it has 1 P at 2.88 Å, 4 As at 3.04 to 3.08 Å and 4 Mg at 3.34 to 3.49 Å, where Ca had 1 P at 2.88 Å, 4 As at 3.03 to 3.06 Å and 4 Mg at 3.28 to 3.42 Å.", "These energies put the crystal 4 meV per atom above its competing phases of other formulas, which is within the functional's error, so it is taken as level with them, which narrows the chemical potentials' range or fixes them.", "Where La has a partly filled d or f shell, its levels are less sure, since r²SCAN misplaces such a shell. At a charge of −1 the extra electrons spread widely from each of the search's usual starting structures that settled in PBEsol, whose conduction band lies too low. So four distorted starting structures were relaxed again at a k-point where that band lies 0.25 eV higher. None gave a settled structure with those electrons localised in the gap. A DX centre isn't ruled out.", "With the Fermi level less than 0.68 eV above the valence-band top its energy is below zero, so it would form until it had pushed the Fermi level back.", "The remaining notes are on the crystal's structure and ground state.", "At its size, the gap in r²SCAN+rVV10 is typically 20 to 40% too narrow, by our tests, and can be under half the real one."], "on_the_method": {"known_error": "Twenty donors' levels were 0.15 eV from measured ones on average, but the seven deeper than 0.1 eV were 0.4 off and the worst 1.4; formation energies were 0.5 eV off for Schottky and Frenkel pairs, nearly all in halides, and a like calculation of neutral oxygen vacancies was 0.8 eV off."}}, "run_times": {"this_property": ["Our DFT code, r²SCAN single point, 2 runs (10 atoms): 15 s (40 k-points) and 27 s (162 k-points) on 4 vCPUs (AMD EPYC).", "Our DFT code, r²SCAN single point with band energies, 2 runs (10 atoms, 40 k-points): 12 s (bands at 8 k-points) and 29 s (bands at 63 k-points) on 4 vCPUs (AMD EPYC).", "Our DFT code, HSE06 single point with band energies (10 atoms, 48 k-points, bands at 2 k-points): 2.2 min on 16 vCPUs (Intel Xeon).", "Our DFT code, r²SCAN single point with band energies (10 atoms, 80 k-points, bands at 4 k-points): 15 s on 4 vCPUs (Intel Xeon).", "Our DFT code, r²SCAN DFPT Γ-point phonons, permittivity and Born charges with their ground state (10 atoms, 120 k-points, further k-points of its own for the field's response): 2.9 min on 16 vCPUs (Intel Xeon).", "pydefect, finite-size charge corrections, 9 runs: 2 to 3 s each on 4 vCPUs (Intel Xeon), summing to 19 s.", "Its runs, timed or not, include those on the perfect crystal, and any on an element, but not those behind its hull of competing phases."]}}